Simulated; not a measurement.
{"formula": "TiFe3Ni12", "space_group": "P4/mmm", "property": "electric field gradients and quadrupole couplings", "method": {"name": "r²SCAN", "program": "our DFT code", "known_error": "In our tests on 74 crystals, none a known magnet or with a U, 83 quadrupole couplings lay typically 10% from the measured ones, but small ones can be far off, and in four salts with nearly degenerate d orbitals Fe's Mössbauer splittings were mostly 1.6 to 3 times too large."}, "notes": ["The gradients are for atoms at rest. Vzz is the tensor's principal value of largest size. A coupling is the size of eQVzz/h, for the isotope's tabulated quadrupole moment Q (Stone, IAEA, INDC(NDS)-0833, 2021). A site's number counts its element's sites in the structure's order.", "The gradients are those of the magnetic state, whose order, uneven filling of the orbitals or slight distortion can give a site a gradient or an asymmetry that the structure's symmetry forbids. Where it makes a site's atoms differ, the largest is given. An NQR line leaves out the hyperfine field of that order, which would split it.", "The remaining notes are on the crystal's structure and ground state.", "r²SCAN puts the magnetic metals Cr, Fe and Co too low in energy beside many of their compounds, so one that has been made can seem unstable, most of all where that element is among its competing phases.", "r²SCAN can give a metal moments that are too large, or that the real one lacks, and can choose the wrong order."], "caution": "Some of these results are doubtful; see the notes after them.", "structure": {"cell": {"a": 3.528, "c": 14.142}, "sites": [["Ti", "1a", 0, 0, 0], ["Fe", "1b", 0, 0, 0.5], ["Fe", "2g", 0, 0, 0.2531], ["Ni", "1c", 0.5, 0.5, 0], ["Ni", "1d", 0.5, 0.5, 0.5], ["Ni", "2h", 0.5, 0.5, 0.2518], ["Ni", "4i", 0, 0.5, 0.1288], ["Ni", "4i", 0, 0.5, 0.3761]], "relaxed_in": "r²SCAN", "starting_structure": "a calculated one from the Alexandria database"}, "values": {"sites": {"Ti": {"Vzz_1e21_V_per_m2": -0.03}, "Fe1": {"Vzz_1e21_V_per_m2": 0.0}, "Fe2": {"Vzz_1e21_V_per_m2": -0.06, "asymmetry": 0.0}, "Ni1": {"Vzz_1e21_V_per_m2": -4.05, "asymmetry": 0.0, "isotope": "61Ni", "quadrupole_coupling_size_MHz": 15.9, "highest_NQR_line_MHz": 7.94}, "Ni2": {"Vzz_1e21_V_per_m2": 0.93, "asymmetry": 0.0, "isotope": "61Ni", "quadrupole_coupling_size_MHz": 3.63, "highest_NQR_line_MHz": 1.81}, "Ni3": {"Vzz_1e21_V_per_m2": 0.59, "asymmetry": 0.0, "isotope": "61Ni", "quadrupole_coupling_size_MHz": 2.29, "highest_NQR_line_MHz": 1.15}, "Ni4": {"Vzz_1e21_V_per_m2": -0.97, "asymmetry": 0.23, "isotope": "61Ni", "quadrupole_coupling_size_MHz": 3.79, "highest_NQR_line_MHz": 1.91}, "Ni5": {"Vzz_1e21_V_per_m2": 0.77, "asymmetry": 0.48, "isotope": "61Ni", "quadrupole_coupling_size_MHz": 3.01, "highest_NQR_line_MHz": 1.56}}}, "ground_state": {"method": "r²SCAN", "program": "our DFT code", "energy_above_hull_meV_per_atom": 17, "magnetic_order": "ferromagnetic", "kind_of_order_is_decided_in_this_method": false}, "notes_on_the_results": {"notes": ["At Fe1, Vzz is under 0.005 in size, and is counted as zero.", "The gradient at Ni1, Ni2, Ni3, Ni4 and Ni5 is less sure than the known error says. In our repeats of gradients over 0.3 × 10²¹ V/m² that passed our other checks, our DFT code's and VASP's sizes differed by over a quarter at 17 of 48 sites of Ni and 12 of 44 of Ir, against 4% of all others.", "At Fe2, Ni1, Ni2, Ni3, Ni4 and Ni5, a coarser mesh of k-points may change the gradient by up to a quarter, or by 0.04 × 10²¹ V/m² where it is small.", "At Ti the asymmetry comes out as 0.00, with Vzz along c, and 49Ti's coupling and highest NQR line as 0.158 and 0.034 MHz. Only Vzz is given as a value, and it shows only that the gradient is near zero, since in a metal so small a one may be mostly the k-mesh's noise.", "The remaining notes are on the crystal's structure and ground state.", "The magnetic order is undecided, since the lowest states are too close to rank with confidence."]}, "run_times": {"this_property": ["Our DFT code, r²SCAN single point with electric field gradients, 2 runs (16 atoms, spin-polarised): 92 s (484 k-points) and 2.2 min (1,014 k-points) on 16 vCPUs (Intel Xeon)."]}}